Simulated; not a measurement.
{"formula": "NiRhTe4", "space_group": "C2/m", "property": "electric field gradients and quadrupole couplings", "method": {"name": "r²SCAN+rVV10", "program": "our DFT code", "known_error": "In our tests on 74 crystals, 83 quadrupole couplings of various elements lay typically 10% from the measured ones, and within 25% four times in five, though small ones can be far off."}, "notes": ["The gradients are for atoms at rest. Vzz is the tensor's principal value of largest size. A coupling is the size of eQVzz/h, for the isotope's tabulated quadrupole moment Q (Stone, IAEA, INDC(NDS)-0833, 2021). A site's number counts its element's sites in the structure's order.", "Spin–orbit coupling is left out, which can move the gradients at and beside Te. In our tests it moved some heavy elements' by next to nothing, and Bi's in Bi₂Se₃ by over half.", "The gradient at Ni is less sure than the known error says. In our repeats of gradients over 0.3 × 10²¹ V/m² that passed our other checks, our DFT code's and VASP's sizes differed by over a quarter at 17 of 48 sites of Ni and 12 of 44 of Ir, against 4% of all others."], "caution": "Some of these results are doubtful; see the notes after them.", "structure": {"cell": {"a": 12.647, "b": 3.91, "c": 6.781, "beta": 122.86}, "sites": [["Ni", "2a", 0, 0, 0], ["Rh", "2d", 0, 0.5, 0.5], ["Te", "4i", 0.1253, 0, 0.4552], ["Te", "4i", 0.3786, 0, 0.0381]], "relaxed_in": "r²SCAN+rVV10", "starting_structure": "a calculated one, made by putting other elements into a structure from the Materials Project or the Crystallography Open Database and relaxing it with the learned potential PET-OMat"}, "values": {"sites": {"Ni": {"Vzz_1e21_V_per_m2": -1.13, "asymmetry": 0.89, "Vzz_axis": "along c", "isotope": "61Ni", "quadrupole_coupling_size_MHz": 4.43, "highest_NQR_line_MHz": 2.49}, "Rh": {"Vzz_1e21_V_per_m2": 3.0, "asymmetry": 0.66}, "Te1": {"Vzz_1e21_V_per_m2": 14.4, "asymmetry": 0.06}, "Te2": {"Vzz_1e21_V_per_m2": 11.9, "asymmetry": 0.62}}}, "ground_state": {"method": "r²SCAN+rVV10", "program": "our DFT code", "energy_above_hull_meV_per_atom": 9, "magnetic_order": "none"}, "notes_on_the_results": {"notes": ["At Ni, a coarser mesh of k-points changes the gradient by 6%.", "By Löwdin's projections, Ni's d orbitals hold 8.82 electrons, and dxy + dx²−y² − (dxz + dyz)/2 − dz² is −0.01, with z along the axis of Vzz. These counts move charge from anions to cations, so they compare only between sites with like neighbours, and to about 0.03 electron. A positive imbalance makes Vzz more positive, but uneven p orbitals, which aren't counted, often outweigh it.", "At Rh, Te1 and Te2, a coarser mesh of k-points may change the gradient by up to a quarter, or by 0.04 × 10²¹ V/m² where it is small.", "Where the asymmetry is near 1, Vzz's sign and axis say little."]}, "run_times": {"this_property": ["Our DFT code, r²SCAN+rVV10 single point with electric field gradients, 2 runs (6 atoms): 16 s (1,296 k-points) and 31 s (3,072 k-points) on 16 vCPUs (AMD EPYC).", "Our DFT code, r²SCAN+rVV10 single point (6 atoms, 675 k-points): 16 s on 16 vCPUs (AMD EPYC).", "Together these used 17 vCPU-minutes."]}}